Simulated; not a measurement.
{"formula": "Ag3AuZn4", "space_group": "I4/mmm", "property": "plasma frequency and Fermi velocity", "method": {"name": "r²SCAN", "program": "The DFT code and BoltzTraP2 26.3.1", "known_error": "In our tests on 28 metals, its plasma frequencies missed the measured ones by 13% in the median and were mostly too high, most of all in the magnets Fe and FeSn, at 1.7 and 2.6 times the measured."}, "notes": ["BoltzTraP2 interpolated the bands from 7560 irreducible k-points. The sums over the Fermi surface are at 300 K, without spin–orbit coupling. The plasma frequency is Drude's, unscreened. All electrons are taken to have one mean free path λ, which isn't calculated. Correlations that make electrons heavier are left out."], "caution": "The crystal's structure or ground state is in some doubt; see the notes after the results.", "values": {"plasma_frequency_eV": 8.84, "rms_fermi_velocity_1e5_m_per_s": 14.1, "resistivity_times_mean_free_path_1e-16_ohm_m2": 9.11, "lowest_plasma_frequency_eV": 8.69, "highest_plasma_frequency_eV": 8.92, "resistivity_times_mean_free_path_along_best_axis_1e-16_ohm_m2": 8.87, "resistivity_times_mean_free_path_along_worst_axis_1e-16_ohm_m2": 9.62}, "structure": {"cell": {"a": 4.27, "c": 13.641}, "sites": [["Ag", "2a", 0, 0, 0], ["Ag", "4e", 0, 0, 0.2475], ["Au", "2b", 0, 0, 0.5], ["Zn", "8g", 0, 0.5, 0.124]], "relaxed_in": "r²SCAN", "starting_structure": "a calculated one from the Alexandria database"}, "ground_state": {"method": "r²SCAN", "program": "dft", "energy_above_hull_meV_per_atom": 19, "magnetic_order": "none"}, "notes_on_the_results": {"notes": ["The plasma frequency is 8.92 eV in the ab plane and 8.69 along c, with a root mean square of 8.84. On their own k-mesh, these sums have 0.23 states per eV and atom at the Fermi level.", "The resistivity times λ is 8.87 × 10⁻¹⁶ Ω m² in the ab plane and 9.62 along c, with a harmonic mean of 9.11.", "The remaining notes are on the crystal's structure and ground state.", "Started from a learned potential's guess instead, DFT relaxes the crystal into another form, with space group I4/mmm and 15.51 Å³ per atom, which is 5 meV per atom lower, and which the energy above the hull doesn't count."]}, "run_times": {"this_property": ["r²SCAN single point with band energies, 2 runs (8 atoms, 400 k-points): 12 s (bands at 65 k-points) and 18 s (bands at 161 k-points) on 4 vCPUs (Intel Xeon).", "r²SCAN single point with band energies, 15 runs (8 atoms, 400 k-points): from 11 s (bands at 387 k-points) to 23 s (bands at 1,260 k-points) on 16 vCPUs (AMD EPYC), summing to 4.3 min.", "BoltzTraP2, band interpolation and Boltzmann transport, 5 runs (8 atoms, 5 bands): from 9 s (65 irreducible k-points) to 70 s (2,616 irreducible k-points) on 4 vCPUs (AMD EPYC), summing to 1.9 min.", "BoltzTraP2, band interpolation and Boltzmann transport (8 atoms, 5 bands, 7,560 irreducible k-points): 4.8 min on 32 vCPUs (AMD EPYC).", "Together these used 3.9 vCPU-hours."]}}